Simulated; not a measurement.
{"formula": "La8C3NCl4", "space_group": "R-3m", "property": "Bader charges", "method": {"name": "r²SCAN, with Bader's analysis of the density", "program": "our DFT code", "known_error": "In our tests on over 100 crystals, our DFT code's and VASP's mean charges of an element differed by 0.01 e in the median, and by about 0.3 e at most, in perchlorates, where our DFT code's match a calculation with all the electrons."}, "notes": ["A Bader charge is not an oxidation state: in a salt it's usually smaller, and in an alloy it also counts how the atoms share the space.", "Our own script averages the atoms' charges, and gives any maximum of the density on a bond between two like atoms of a non-metal or metalloid to those atoms.", "Electrons between the atoms, as in an electride, count as an atom's unless the density has a maximum there."], "values": {"mean_charges_e": {"La": 1.46, "C": -2.09, "N": -1.87, "Cl": -0.88}, "mean_basin_volumes_Å3": {"La": 23.3, "C": 19.4, "N": 16.4, "Cl": 27.7}}, "structure": {"cell": {"a": 7.67, "c": 21.881}, "sites": [["La", "6c", 0, 0, 0.2317], ["La", "18h", 0.1652, 0.8348, 0.5641], ["C", "9d", 0.5, 0, 0.5], ["N", "3b", 0, 0, 0.5], ["Cl", "3a", 0, 0, 0], ["Cl", "9e", 0.5, 0, 0]], "relaxed_in": "r²SCAN", "starting_structure": "a calculated one from the Alexandria database"}, "ground_state": {"method": "r²SCAN", "program": "our DFT code", "energy_above_hull_meV_per_atom": 1, "magnetic_order": "none"}, "run_times": {"this_property": ["Our DFT code, r²SCAN single point with Bader charges (16 atoms, 675 k-points): 31 s on 16 vCPUs (Intel Xeon)."]}}